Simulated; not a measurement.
{"formula": "AcIBr2", "space_group": "Cmcm", "property": "orbital make-up of the electronic states", "method": {"name": "r²SCAN+rVV10, with Löwdin's projections of the states", "program": "our DFT code", "known_error": "In our tests on 61 crystals, our DFT code and VASP agreed within 0.05 eV on a centre and 1 point on a share nine times in ten, but another choice of orbitals often changes a share by 10 to 60% of itself, and typically moves a centre by 0.1 eV, or by 0.3 for an early metal's d and 0.7 for a metal's p."}, "notes": ["Our DFT code projects the states on free atoms' orbitals, made orthogonal by Löwdin's method, and our own script averages over energy, so counts and shares are approximate.", "A shell's centre is the mean energy of the middle 80% of its filled states, over all its element's atoms, and its marks are the means around their 10% and 90% points. Its count includes its share of the bonds, so a formally empty shell has one too.", "Energies are from the valence-band top, and states are counted down to −12 eV, or −17 for Ac 6d, I 5p and Br 4p. A shell may have gaps between its marks, so its centre is a mean and needn't be a level. Weight in a distant band can pull a mark far out, and the centre too.", "The shares of the highest filled and the lowest empty state are means over any states that are degenerate with them. Those within 0.3 eV can differ, since a flatter band nearby can outweigh that state.", "The rest of the states lies in shells that aren't named, such as most elements' outer s, or in no orbital, as between the atoms. Most metals' empty p shells aren't projected on, so their neighbours' counts and shares take in part of that weight.", "The d shell of Ac is wide enough to take in part of the neighbours' states, so its weight in the filled states can be too high.", "The f shell of Ac is empty in the free atom, so its count is mixed in from other states, and its weight in the filled states depends much on the projection.", "r²SCAN puts the empty f levels of Ac too low, so their share of the lowest empty states can be too high.", "These states are calculated without spin–orbit coupling, which would split Br 4p and I 5p.", "The remaining notes are on the crystal's structure and ground state.", "The gap of a halide in r²SCAN+rVV10 is typically 25 to 35% too narrow, by our tests.", "With spin–orbit coupling a gap in r²SCAN+rVV10 is usually too narrow, so it needn't be nearer the real one than the gap without."], "caution": "The crystal's structure or ground state is in some doubt; see the notes after the results.", "values": {"filled_shells": {"Ac 6d": {"electrons_per_atom": 1.7, "centre_eV": null, "lower_mark_eV": null, "upper_mark_eV": -1.1}, "Ac 5f": {"electrons_per_atom": 0.4, "centre_eV": -2.04, "lower_mark_eV": -6.0, "upper_mark_eV": -0.7}, "I 5p": {"electrons_per_atom": 5.3, "centre_eV": -1.17, "lower_mark_eV": -2.8, "upper_mark_eV": -0.3}, "Br 4p": {"electrons_per_atom": 5.3, "centre_eV": -2.27, "lower_mark_eV": -3.5, "upper_mark_eV": -0.9}}, "shares_within_0.3_eV_of_the_valence_band_top_percent": {"I 5p": 72, "Br 4p": 25, "Ac 5f": 1, "Ac 6d": 1, "the rest": 1}, "shares_within_0.3_eV_of_the_conduction_band_bottom_percent": {"Ac 6d": 75, "Br 4p": 6, "Ac 5f": 4, "I 5p": 1, "the rest": 14}, "shares_of_the_highest_filled_state_percent": {"I 5p": 70, "Br 4p": 28, "Ac 5f": 1, "the rest": 1}, "shares_of_the_lowest_empty_state_percent": {"Ac 6d": 77, "Br 4p": 6, "Ac 5f": 3, "the rest": 14}}, "structure": {"cell": {"a": 4.768, "b": 12.095, "c": 9.397}, "sites": [["Ac", "4c", 0, 0.2619, 0.25], ["I", "4c", 0, 0.5589, 0.25], ["Br", "8f", 0, 0.148, 0.5595]], "relaxed_in": "r²SCAN+rVV10", "starting_structure": "a calculated one from the Alexandria database"}, "ground_state": {"method": "r²SCAN+rVV10", "program": "our DFT code", "energy_above_hull_meV_per_atom": 5, "magnetic_order": "none"}, "notes_on_the_results": {"notes": ["Part of Ac 6d lies far down, among the s bands, which pull its lower mark down to −13.7 eV, and can pull its centre too, which comes out at −3.96 eV, so neither is given as a value.", "The remaining notes are on the crystal's structure and ground state.", "The crystal's relaxation moved far from the starting structure.", "The crystal's strongest bonds, judged by their lengths, formed layers before its relaxation, and now form a three-dimensional network."]}, "run_times": {"this_property": ["Our DFT code, r²SCAN+rVV10 single point with density of states (8 atoms, 108 k-points, 1,014-point k-mesh for the density of states): 38 s on 16 vCPUs (Intel Xeon)."]}}